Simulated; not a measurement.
{"film": "amorphous In–Zn oxide (In:Zn = 5:1)", "defect": "an oxygen vacancy", "method": "Plane-wave PAW DFT in VASP 6.6.1, with the potentials In_d, Ga_d_GW, Zn, O and H, at 450 eV, in a periodic amorphous cell of about 72 metal atoms, made self-consistent at the one k-point (¼, ¼, ¼). Each run begins with a rough one in PBEsol, which in a charged cell gives a BRMIX warning, as it starts from neutral atoms. Every run is a single point at a structure that r²SCAN relaxed in our DFT code, in a cell that a learned potential had quenched. A defect's structure is a minimum from a search about one site. It needn't be the lowest there, nor its charge the stable one. The cell has one defect for about 100 O, and a uniform background cancels any charge. Its O are matched to the perfect film's by the least movement, which also names any vacant site, and a distance from the defect is from the nearest of that site and its H. r²SCAN and LAK are meta-GGAs, and HSE06 is a screened hybrid. A shift is a core electron's binding energy, as XPS sees it, less its element's mean in the perfect cell. An initial-state shift has no hole, and is that of the depth of r²SCAN's 1s level, for the metals too. A shift with the hole comes from the cost in total energy of taking an electron from one atom's O 1s, In 3d, Ga 2p or Zn 2p shell and out of the cell, while the valence electrons relax, without spin, and the atoms and the other core electrons are held. That cost less the 1s level's depth is set against its mean over eight O, or two atoms of that metal, drawn at random from the perfect cell, and the difference is added to the initial-state shift. A defect's cell is aligned with the perfect one on the levels of the half of the atoms that lie furthest from the defect. The atoms described are any hydroxyl's O, the nearest metal to any H on metal and, where electrons are trapped, the nearby metal or pair of metals whose spheres gain most s electrons in r²SCAN. Beside an H, those must also match the metals that hold the electrons in our DFT code. If that leaves no O or no metal, the most changed one is added, which is that within 4 Å whose 1s level the defect moves most, up or down. In, Ga and Zn count as bonded to O within 2.65, 2.35 and 2.5 Å, and to H within 2.45, 2.2 and 2.25, and H to O within 1.3.", "film's_making": "The film is modelled by 7 cubic, periodic and stoichiometric cells of 174 atoms, with no surface and no hydrogen of their own. A learned potential cooled each from a melt, at 30 K/ps from 1,900 to 700 K, at no pressure. Most compositions were cooled more slowly, but those like this one then tend to crystallise. 1 more of this film's cells was dropped for beginning to crystallise. r²SCAN relaxed the cells to zero pressure, though a cube keeps a shear stress of about 1 GPa, and aged them: it put a vacancy (neutral, and +2) or a proton at each O, or a hydride beside each metal atom, relaxed, undid that and relaxed again, and kept any form that was over 0.04 eV lower with no O–O or metal–metal bond. A wider search can still find lower ones. A sputtered or ALD film isn't made so, and its structure may differ.", "known_errors": "An initial-state shift can have the wrong sign beside a defect: in our first 450 or so defects, r²SCAN's hole added 0.4 to 1.0 eV at a hydroxyl, and took 0.3 to 1.0 eV from a metal with trapped electrons, 0.2 ± 0.1 from a hydride's metal and 0.1 ± 0.2 from an O beside a vacancy. Beside a charged defect that was alone, with no free carriers, the shifts would be roughly 0.2 eV higher for each positive charge and lower for each negative one, which can be 100% of them, and that isn't added. The few drawn atoms leave the zero of the shifts with a hole unsure by about 0.04 eV, or 8% of a shift of 0.5 eV. In five defects' cells, a cutoff of 600 eV or four k-points moved r²SCAN's shifts by at most 0.01 eV, or 2% of their mean size. Between gases, such shifts were within about 5% of those of PySCF with all electrons, though each metal had only two or three gases. No larger cell was tried, and no second code has repeated a film.", "lab_check": "Against hydroxyls' measured O 1s shifts in eight crystalline hydroxides and oxyhydroxides, r²SCAN's were 14% (0.16 eV) off on average, mostly too small, which passes our bar of 25%. LAK's and HSE06's were 12% off. In amorphous InGaZnO₄, ZnGa₂O₄ and ZnAl₂O₄, seven separations of O 1s from a metal's line, less the same in that metal's own oxide, were 92% (0.23 eV) off in r²SCAN, which misses that bar, though the sources themselves scatter by 0.1 to 0.3 eV. The shifts of metal–metal bonds in GaSe and InSe had the right sign and were 33% too small, but are too few for a test. No shift at a vacancy or a hydride was checked.", "series": "XPS shifts: oxygen vacancies in amorphous In–Zn oxide (In:Zn = 5:1)", "cell": {"name": "cell 3, site 108", "atoms_with_no_defect": "In60 Zn12 O102", "side_Å": 13.24, "film's_density_g/cm³": 6.63}, "charge": "+2", "metals_about_the_vacant_site_in_the_perfect_film": "In4", "atoms_within_4_Å_of_the_defect_or_described_below,_by_their_numbers_in_this_cell,_xyz_in_Å": "the vacant site: 0.00 0.00 0.00; In 25: 0.49 1.99 1.17; O 136: 1.63 0.35 1.69; In 15: -1.84 0.14 -1.57; In 10: -0.27 -2.46 0.49; In 54: 2.49 -0.06 -0.64; O 88: -1.22 -1.81 -1.52; O 103: 1.77 1.95 -0.58; O 171: 1.65 -2.17 -0.15; O 107: -1.62 -1.56 1.70; O 141: 1.59 -0.85 -2.39; O 143: -2.91 0.74 0.08; O 160: -0.59 1.37 -2.64; O 91: -0.92 3.20 0.06; O 164: 0.90 -2.51 2.54; Zn 62: 1.21 -0.64 3.43; In 30: 0.72 3.13 -1.97; O 133: -0.23 2.17 3.09; Zn 63: -2.68 2.55 0.88; O 156: 3.80 -0.85 0.83", "atoms": [{"line": "O 1s of atom 136", "is": "the most changed O within 4 Å", "neighbours_(and_how_many_O_each_metal_has)": "Zn at 2.04 Å (4 O), In at 2.07 Å (5 O), In at 2.16 Å (6 O), In at 2.52 Å (6 O)", "from_the_defect_Å": 2.38, "in_the_perfect_film": "Zn at 1.94 Å (4 O), In at 2.02 Å (6 O), In at 2.08 Å (6 O)", "moved_from_there_Å": 0.38, "initial-state_shift_in_r²SCAN_eV": 0.15, "of_which_the_change_from_the_perfect_film_eV": 0.91, "shift_with_the_hole_eV": {"r²SCAN": 0.04, "LAK": 0.04, "HSE06": 0.05}}, {"line": "In 3d of atom 15", "is": "the most changed metal within 4 Å", "neighbours": "O at 2.05, 2.05, 2.06 and 2.18 Å; nearest metal In at 3.16 Å", "from_the_defect_Å": 2.43, "in_the_perfect_film": "O at 2.08, 2.09, 2.09, 2.11 and 2.42 Å; nearest metal In at 3.23 Å", "moved_from_there_Å": 0.33, "initial-state_shift_in_r²SCAN_eV": 0.82, "of_which_the_change_from_the_perfect_film_eV": 0.71, "shift_with_the_hole_eV": {"r²SCAN": 0.75, "LAK": 0.75, "HSE06": 0.82}}], "other_atoms_within_4_Å": {"columns": "the atom (and its neighbours), its distance from the defect in Å, its initial-state shift in r²SCAN, and the change in that from the perfect film, in eV", "rows": ["In 25 (5 O, was 6 O) 2.36 -0.04 0.62", "In 10 (5 O, was 6 O) 2.52 0.30 0.39", "In 54 (6 O) 2.57 0.23 0.21", "O 88 (In4) 2.66 0.84 0.45", "O 103 (In4) 2.69 0.52 0.34", "O 171 (In4) 2.73 0.41 0.40", "O 107 (In3) 2.82 0.17 0.26", "O 141 (In3) 3.00 -0.38 0.17", "O 143 (In3Zn, was In2Zn) 3.00 0.39 0.42", "O 160 (In4) 3.03 0.84 0.24", "O 91 (In3Zn2) 3.33 0.33 0.21", "O 164 (In3Zn) 3.69 -0.04 0.12", "Zn 62 (4 O) 3.69 0.10 0.25", "In 30 (6 O) 3.77 0.37 -0.04", "O 133 (In3) 3.78 -0.24 0.21", "Zn 63 (4 O) 3.81 -0.02 0.07", "O 156 (In4) 3.99 -0.10 0.24"]}, "initial-state_shifts_in_r²SCAN_of_the_cell's_101_O": {"mean_change_from_the_perfect_film_of_the_12_within_4_Å_eV": 0.33, "greatest_eV": {"here": 0.84, "at_the_same_sites_in_the_perfect_film": 0.75}, "number_over_+0.8_eV": {"here": 3, "at_the_same_sites_in_the_perfect_film": 0}}, "rough_addition_to_the_shifts_beside_the_defect_if_it_were_alone,_with_no_background_or_free_carriers,_as_a_point_charge_in_the_film's_calculated_static_permittivity_eV": 0.33, "mean_seconds_for_one_hole_on_16_vCPUs,_with_the_last_two_starting_from_r²SCAN's_orbitals": {"the start in PBEsol": 218, "r²SCAN": 351, "LAK": 488, "HSE06": 2302}, "run_times": ["r²SCAN ground state, with core levels and field gradients, in VASP, 2 runs (173 to 174 atoms): 496 to 604 s each on 16 vCPUs (AMD EPYC).", "single points with a core hole in r²SCAN, then LAK, then HSE06, in VASP, 2 runs (173 atoms): 2,579 to 4,141 s each on 16 vCPUs (AMD EPYC).", "LAK ground state, with core levels and field gradients, in VASP (173 atoms): 599 s on 16 vCPUs (Intel Xeon).", "HSE06 ground state, with core levels and field gradients, in VASP (173 atoms): 3,694 s on 16 vCPUs (AMD EPYC)."]}